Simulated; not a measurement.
{"formula": "AlTeSe4", "space_group": "P2/m", "property": "Bader charges", "method": {"name": "r²SCAN+rVV10, with Bader's analysis of the density", "program": "our DFT code", "known_error": "In our tests on over 100 crystals, our DFT code's and VASP's mean charges of an element differed by 0.01 e in the median, and by about 0.3 e at most, in perchlorates, where our DFT code's match a calculation with all the electrons."}, "notes": ["Sites are numbered by element in the order of the structure's list, and are given only where an element's atoms differ by 0.05 e or more.", "A Bader charge is not an oxidation state: in a salt it's usually smaller, and in an alloy it also counts how the atoms share the space.", "Our own script averages the atoms' charges, and gives any maximum of the density on a bond between two like atoms of a non-metal or metalloid to those atoms.", "Electrons between the atoms, as in an electride, count as an atom's unless the density has a maximum there.", "The values leave out spin–orbit coupling."], "values": {"mean_charges_e": {"Al": 2.23, "Te": 0.92, "Se": -0.79}, "charges_of_unlike_sites_e": {"Se1": -0.62, "Se2": -0.95}, "mean_basin_volumes_Å3": {"Al": 5.5, "Te": 20.6, "Se": 30.7}}, "structure": {"cell": {"a": 6.47, "b": 3.704, "c": 6.594, "beta": 109.67}, "sites": [["Al", "1a", 0, 0, 0], ["Te", "1e", 0.5, 0.5, 0], ["Se", "2m", 0.2216, 0, 0.7417], ["Se", "2n", 0.2321, 0.5, 0.2402]], "relaxed_in": "r²SCAN+rVV10", "starting_structure": "a calculated one from the Alexandria database"}, "ground_state": {"method": "r²SCAN+rVV10", "program": "our DFT code", "energy_above_hull_meV_per_atom": 80, "magnetic_order": "none"}, "run_times": {"this_property": ["Our DFT code, r²SCAN+rVV10 single point with Bader charges (6 atoms, 616 k-points): 10 s on 16 vCPUs (AMD EPYC)."]}}